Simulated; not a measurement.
{"formula": "(O2)RuF5", "space_group": "Immm", "property": "magnetic moments under pressure", "method": {"name": "r²SCAN+rVV10, from cells of slightly less and more volume with the shape and atoms relaxed, at 0 K", "program": "dft", "known_error": "In our tests of r²SCAN on three strongly magnetic metals, the net moment's fall with pressure was within 12% of the measured one in two of them, but three times too small in YFe₂, and in 29 crystals whose d ln m/d ln V was 1 or more, another meta-GGA found no magnetic order in half, and typically differed by a factor of two in the rest."}, "notes": ["Its molecules, chains or layers are only weakly bound to one another, so the modulus, and any slope per GPa, is rough.", "The remaining notes are on the crystal's structure and ground state.", "r²SCAN+rVV10 can give a metal moments that are too large, or that the real one lacks, and can choose the wrong order."], "caution": "Some of these results are doubtful; see the notes after them.", "values": {"log_moment_slope_with_log_volume": 0.06, "hydrostatic_bulk_modulus_GPa": 10.8}, "structure": {"cell": {"a": 3.974, "b": 7.338, "c": 8.197}, "sites": [["Ru", "2a", 0, 0, 0], ["O", "4f", 0.3504, 0.5, 0], ["F", "2b", 0, 0.5, 0.5], ["F", "8l", 0, 0.1776, 0.1585]], "relaxed_in": "r²SCAN+rVV10", "starting_structure": "a calculated one from the Alexandria database"}, "ground_state": {"method": "r²SCAN+rVV10", "program": "dft", "energy_above_hull_meV_per_atom": 67, "magnetic_order": "antiferromagnetic"}, "notes_on_the_results": {"notes": ["With 2% less and more volume (steps of 0.02 in ln V), and the shape and atoms relaxed, in the same magnetic order, the pressure changes by +0.23 and −0.21 GPa, which is a bulk modulus of 10.8 GPa. Each 1% of volume changes a by 0.01%, b by 0.66% and c by 0.33%.", "The integral of the spin density's size, which is 0.64 μB per atom, changes by −0.14% when squeezed and by +0.12% when stretched, so d ln m/d ln V is 0.06.", "Its elastic constants didn't settle whether the structure is mechanically stable, and these results are for it with its symmetry kept.", "The remaining notes are on the crystal's structure and ground state.", "The crystal's O₂ or O₃ groups have unpaired electrons, which r²SCAN+rVV10 spreads into a band. The superoxides of K, Rb and Cs are really insulators (Kováčik et al., 2012, arXiv:1206.1423), and this crystal may well be one too.", "The ground state leaves out spin–orbit coupling, which is strong on Ru, and can change or remove the moments, and with them the order and any gap."]}, "run_times": {"this_property": ["r²SCAN+rVV10 relaxation in a fixed cell, 8 runs (16 atoms, 360 k-points, spin-polarised): from 15 s (1 step) to 35 s (4 steps) on 16 vCPUs, summing to 3.3 min."]}}